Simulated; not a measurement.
{"formula": "ZnMnF6", "space_group": "P-31c", "property": "band gap and magnetic moments under pressure", "method": {"name": "r²SCAN+U (U = 1.7 eV on Mn), from cells of slightly less and more volume with the shape and atoms relaxed, at 0 K", "program": "dft", "known_error": "In our tests of r²SCAN on nine mostly stiff crystals without moments, the gap's dE/d ln V was on average 1.0 eV from the measured one and its dE/dP 7 meV per GPa, though a soft crystal's error per GPa can be many times that, and those tests say nothing of a magnet's slopes."}, "notes": ["The remaining notes are on the crystal's structure and ground state.", "In our tests on five chlorides and bromides, the gap in r²SCAN with a U was up to 1.5 eV too narrow. We have tested no fluoride, whose gap may be several eV too narrow.", "r²SCAN+U can choose the wrong magnetic order, or give one to a crystal that really has none."], "caution": "Some of these results are doubtful; see the notes after them.", "values": {"gap_slope_with_pressure_meV_per_GPa": null, "gap_slope_with_log_volume_eV": null, "least_direct_gap_slope_with_log_volume_eV": -2.05, "log_moment_slope_with_log_volume": 0.05, "hydrostatic_bulk_modulus_GPa": 47.6}, "structure": {"cell": {"a": 4.831, "c": 9.017}, "sites": [["Zn", "2c", "1/3", "2/3", 0.25], ["Mn", "2b", 0, 0, 0], ["F", "12i", 0.0167, 0.314, 0.1168]], "relaxed_in": "r²SCAN+U (U = 1.7 eV on Mn)", "starting_structure": "a calculated one from the Alexandria database"}, "ground_state": {"method": "r²SCAN+U", "program": "dft", "energy_above_hull_meV_per_atom": 8, "band_gap_eV": 3.19, "magnetic_order": "ferromagnetic", "kind_of_order_is_decided_in_this_method": false}, "notes_on_the_results": {"notes": ["With 2% less and more volume (steps of 0.02 in ln V), and the shape and atoms relaxed, in the same magnetic order, the pressure changes by +1.01 and −0.89 GPa, which is a bulk modulus of 47.6 GPa. Each 1% of volume changes a by 0.42% and c by 0.15%.", "The r²SCAN+U gap changes by +8 meV when squeezed and by −20 meV when stretched. Those make no single slope. The squeezed side alone gives a dE/d ln V of −0.41 eV and the stretched side −0.99, and neither counts as a result.", "The least direct gap changes by +40 meV when squeezed and by −42 meV when stretched, so its dE/d ln V is −2.05 eV and its dE/dP is 43.1 meV per GPa.", "The integral of the spin density's size, which is 0.41 μB per atom, changes by −0.11% when squeezed and by +0.10% when stretched, so d ln m/d ln V is 0.05. The net moment doesn't change.", "The remaining notes are on the crystal's structure and ground state.", "The crystal lies 8 meV per atom above another structure of this formula, one from the Materials Project in space group R-3.", "The magnetic order is undecided, since the lowest states are too close to rank with confidence.", "The gap depends on the order: in r²SCAN+U and on the same k-points, another state, with opposed spins and no net moment, has a gap that is 0.14 eV wider."]}, "run_times": {"this_property": ["r²SCAN+U relaxation in a fixed cell, 5 runs (16 atoms, 256 k-points, spin-polarised): from 11 s (1 step) to 17 s (4 steps) on 16 vCPUs (AMD EPYC), summing to 70 s.", "r²SCAN+U single point with band energies, 3 runs (16 atoms, 256 k-points, bands at 27 k-points, spin-polarised): 10 to 12 s each on 16 vCPUs (AMD EPYC), summing to 34 s.", "Together these used 28 vCPU-minutes."]}}